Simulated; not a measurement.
{"subject": "Segregation of F as an interstitial to the Σ5 (310)[001] symmetric tilt boundary of NiAl (CsCl type)", "series": ["Guests as interstitials at the Σ5 (310)[001] symmetric tilt boundary of NiAl (CsCl type), in which the guest changes", "F as an interstitial at the grain boundaries of NiAl (CsCl type), in which the boundary changes"], "method": "Plane-wave PAW r²SCAN, at a cutoff of 570 eV, with no spin–orbit coupling, zero-point energy or entropy. The periodic cell has 168 sites and one guest for every 0.78 nm² of the boundary, 8.6 Å from its images. Its size is fixed, and its second boundary, whose atoms are held, is 13.1 Å away. The learned potential PET-MAD proposed forms at the boundary from 66 starts. r²SCAN relaxed 8 of those forms, mostly the likeliest to be lowest. The perfect crystal, in a cell of 128 sites, was searched likewise. Throughout, the perfect crystal included, the guest is an added atom. It may prefer another sort of site, which isn't compared here. A guest beside a vacancy wasn't tried, and a large one may lie lower there. Relaxations ran to 0.015 eV/Å, looser than the program's default, on 5 k-points with a Gaussian smearing of 0.25 eV. Each energy is a single point on 28 k-points, at a smearing of 0.15 eV, with a search for lower electronic states, extrapolated to no smearing. In those the program solves a few k-points and interpolates to the rest, which isn't its default, and the search's trials take a coarser mesh. The other cells' meshes are about as dense. The other methods are such single points on r²SCAN's lowest structures, scaled to their own volume of NiAl: PBEsol (510 eV, lengths × 0.9993) and RPBE (510 eV, lengths × 1.0186). Neighbours are an element's atoms up to 1.25 times as far as its nearest. A Bader charge is left out where the program warned that the basins are ill-defined. A segregation energy is a form's energy less that of the guest's lowest form in the perfect crystal, so a negative one means that the boundary binds it. Whether the guest would dissolve or precipitate isn't tested.", "known_errors": "In our tests on 6 cases in conducting compounds, twice the area moved the lowest segregation energy by 0.03 eV on average (3% of the mean size, and at most 0.05 eV), and the change in the work of separation by 0.02 eV on average (2% of the mean size, and at most 0.03 eV). Harder searches on other potentials found a form over 0.05 eV lower, in the bulk or at the boundary, in 1 of 20 random cases, and on the faces in 1 of 20. The wider cells were of NiAl, RuAl and TiN, the searches were in those, ZrN and TaN, and neither had a silicide or an antisite. An added guest in a conducting compound has many forms. ", "lab_check": "Too few measurements could be compared to pass or fail our segregation energies in conducting compounds. Against the only one, a loosely measured free energy in NiAl, r²SCAN bound the guest too strongly, by 438% of the measured size.", "clean_boundary": {"method": "r²SCAN", "crystal": "CsCl type", "sigma": 5, "disorientation_deg": 36.87, "energy_J_m2": 1.22, "excess_volume_A": 0.39, "work_of_separation_J_m2": 3.52, "roomiest_hole_radius_A": 2.18, "roomiest_hole_radius_in_the_bulk_A": 1.6, "repeat_in_coincidence_cells": 1, "found_by": "A search of 664 trials on interatomic potentials, ranked by the learned PET-MAD, varied the grains' slide, the boundary's number of atoms and its repeat, at the crystal's composition. r²SCAN relaxed the lowest candidates, and this is the lowest of those that ended soundly, or the simplest that ties with it."}, "in_the_perfect_crystal": [{"form": "interstitial", "r²SCAN": {"nearest_site_of_the_clean_cell_A": 1.5, "guest_to_neighbours_A": {"Al": [1.78, 1.78], "Ni": [2.1, 2.11, 2.59, 2.6]}, "guest_Voronoi_volume_A3": 9.3, "largest_move_of_the_host_A": 0.37}}], "at_the_boundary": [{"form": "interstitial, on the plane", "such_places_per_nm2": 3.86, "r²SCAN": {"nearest_site_of_the_clean_cell_A": 1.51, "guest_to_neighbours_A": {"Al": [1.87, 1.87, 1.88]}, "guest_Voronoi_volume_A3": 11.4, "largest_move_of_the_host_A": 0.37, "segregation_energy_eV": -2.26}}, {"form": "interstitial, 0.9 Å from the plane", "such_places_per_nm2": 7.71, "r²SCAN": {"nearest_site_of_the_clean_cell_A": 1.58, "guest_to_neighbours_A": {"Al": [1.9, 1.9], "Ni": [1.99, 2.07]}, "guest_Voronoi_volume_A3": 10.9, "largest_move_of_the_host_A": 0.49, "guest_Bader_charge_e": -0.98, "segregation_energy_eV": -1.62}}, {"form": "interstitial, on the plane", "such_places_per_nm2": 3.86, "r²SCAN": {"nearest_site_of_the_clean_cell_A": 1.42, "guest_to_neighbours_A": {"Al": [1.74, 1.74]}, "guest_Voronoi_volume_A3": 11.8, "largest_move_of_the_host_A": 0.64, "segregation_energy_eV": -1.57}}, {"form": "interstitial, on the plane", "such_places_per_nm2": 3.86, "r²SCAN": {"nearest_site_of_the_clean_cell_A": 1.81, "guest_to_neighbours_A": {"Al": [1.93, 1.93], "Ni": [2.18, 2.19, 2.69, 2.69, 2.7, 2.7]}, "guest_Voronoi_volume_A3": 10.6, "largest_move_of_the_host_A": 0.38, "segregation_energy_eV": -1.54}}, {"form": "interstitial, on the plane", "such_places_per_nm2": 3.86, "r²SCAN": {"nearest_site_of_the_clean_cell_A": 1.6, "guest_to_neighbours_A": {"Al": [1.84, 1.84], "Ni": [2.28, 2.29]}, "guest_Voronoi_volume_A3": 10.6, "largest_move_of_the_host_A": 0.29, "segregation_energy_eV": -1.45}}, {"form": "interstitial, on the plane", "such_places_per_nm2": 3.86, "r²SCAN": {"nearest_site_of_the_clean_cell_A": 1.45, "guest_to_neighbours_A": {"Al": [1.81], "Ni": [2.12, 2.12, 2.12, 2.13]}, "guest_Voronoi_volume_A3": 10.2, "largest_move_of_the_host_A": 0.36, "guest_Bader_charge_e": -0.9, "segregation_energy_eV": -1.15}}], "lowest_form": {"segregation_energy_eV": {"r²SCAN": -2.26, "PBEsol": -2.17, "RPBE": -2.04}, "agreement": "The methods agree on the sign. In r²SCAN, PBEsol and RPBE the boundary binds the guest. They span 0.22 eV, or 10% of the largest."}, "cohesion": {"method": "The cell is parted at the weakest cut that was found for the clean boundary (others may be as weak) by 13 Å of vacuum, with a dipole correction, and relaxed. The change in the work of separation is the guest's energy on the faces less that in its lowest form at the boundary (Rice and Wang's measure), so a positive one strengthens it and a negative one embrittles it. This is ideal brittle parting, with no plasticity, and it matters only as far as the guest gathers there. r²SCAN relaxed 4 of the potential's forms on the faces.", "lab_check": "Too few measurements could be compared to pass or fail our changes to cohesion in conducting compounds. r²SCAN had the right sign for 0 of 2 guests that mechanical tests find to strengthen NiAl's boundaries, or for 2 of 2 with the guest left where the cut finds it. No other compound was checked.", "doubts": ["Some of these results are doubtful; see the notes after them."], "with_the_guest_in_its_lowest_form_on_or_just_under_either_face": {"form": "added, 1.8 Å beyond the outermost plane of a face that ends in Al and Ni", "r²SCAN": {"guest_to_neighbours_A": {"Al": [1.67]}, "largest_move_of_the_host_A": 0.16, "guest_Bader_charge_e": -0.91, "change_in_work_function_eV": 0.61, "segregation_energy_eV": -4.84}, "change_in_work_of_separation_eV_per_guest": {"r²SCAN": -2.58, "PBEsol": -2.54, "RPBE": -2.7}, "at_this_coverage": {"r²SCAN": {"J_m2": -0.53, "percent_of_the_clean_work": -15.1}}, "agreement": "The methods agree on the sign. In r²SCAN, PBEsol and RPBE it lowers the work of separation of the boundary. They span 0.16 eV, or 6% of the largest."}, "with_the_guest_left_where_that_cut_finds_it": {"form": "added, 0.7 Å beneath the outermost plane of a face that ends in Ni, though open to the vacuum", "r²SCAN": {"guest_to_neighbours_A": {"Al": [1.85, 1.86]}, "largest_move_of_the_host_A": 0.18, "guest_Bader_charge_e": -0.98, "change_in_work_function_eV": 0.01, "segregation_energy_eV": -4.29}, "change_in_work_of_separation_eV_per_guest": {"r²SCAN": -2.03, "PBEsol": -2.07, "RPBE": -2.06}, "at_this_coverage": {"r²SCAN": {"J_m2": -0.42, "percent_of_the_clean_work": -11.9}}, "agreement": "The methods agree on the sign. In r²SCAN, PBEsol and RPBE it lowers the work of this parting, which isn't the easiest. They span 0.04 eV, or 2% of the largest."}, "notes_on_the_results": {"doubts": ["In r²SCAN, on the faces, the cell without the guest is magnetic, which may be an artefact."]}}, "structure": {"about": "The lowest form at the boundary, relaxed in r²SCAN, in Å, from the guest outwards. The boundary is normal to z.", "cell": [[8.591, 0.0, 0.0], [0.0, 9.056, 0.0], [0.0, 0.0, 26.144]], "atoms": "F 0.00 0.00 0.00; Al 0.00 1.29 -1.35; Al 0.00 1.28 1.36; Al 0.00 -1.88 0.01; Ni -1.56 -0.69 -2.13; Ni 1.56 -0.69 -2.13; Ni -1.56 -0.69 2.14; Ni 1.56 -0.69 2.14; Ni -1.42 2.91 0.01; Ni 1.42 2.91 0.01; Al -2.88 -1.51 0.01; Al 2.89 -1.51 0.01; Al -2.88 1.17 -1.27; Al 2.88 1.17 -1.27; Al -2.88 1.17 1.28; Al 2.88 1.17 1.28; Al 0.00 -2.43 -2.90; Al 0.00 -2.44 2.91; Ni -1.51 -3.31 -1.20; Ni 1.51 -3.31 -1.20; Ni -1.51 -3.32 1.22; Ni 1.51 -3.32 1.22; Al 0.00 0.24 -3.85; Al 0.00 0.23 3.87; Ni -1.46 2.10 -2.99; Ni 1.46 2.10 -2.99; Ni -1.46 2.09 3.00; Ni 1.46 2.09 3.01; Al 0.00 3.92 -1.86; Al 0.00 3.92 1.88; Ni -4.29 -0.70 -2.04; Ni -4.29 -0.71 2.05; Al -2.89 -2.48 -2.96; Al 2.89 -2.48 -2.96; Al -2.89 -2.49 2.98; Al 2.89 -2.49 2.97; Al -2.88 0.27 -3.90; Al 2.89 0.27 -3.90; Al -2.88 0.26 3.91; Al 2.88 0.26 3.91; Al -2.88 3.86 -1.87; Al 2.88 3.86 -1.87; Al -2.88 3.86 1.89; Al 2.88 3.86 1.89; Ni -4.29 2.88 0.01; Ni -1.44 -1.57 -4.76; Ni 1.44 -1.57 -4.76; Ni -1.44 -1.57 4.77; Ni 1.44 -1.57 4.77; Ni -4.30 -3.32 -1.18; Ni -4.29 -3.33 1.19; Al 0.00 2.98 -4.74; Al 0.00 2.98 4.75; Ni -4.30 2.11 -2.99; Ni -4.29 2.11 3.00; Ni -1.43 -4.30 -3.74; Ni 1.43 -4.30 -3.74; Ni -1.43 -4.30 3.75; Ni 1.43 -4.30 3.75; Ni 1.42 1.18 -5.69; Ni -1.42 1.18 -5.69; Ni -1.42 1.18 5.71; Ni 1.42 1.18 5.71; Al -2.86 2.99 -4.77; Al 2.86 2.99 -4.77; Al -2.86 2.98 4.78; Al 2.86 2.98 4.78; Al 0.00 -3.39 -5.59; Al 0.00 -3.39 5.60; Al 0.00 -0.65 -6.55; Al 0.00 -0.65 6.56; Ni 4.30 -1.57 -4.77; Ni -4.30 -1.57 4.78; Ni 4.30 -4.31 -3.76; Al 2.86 -3.40 -5.61; Al -2.86 -3.40 -5.61; Ni -4.29 -4.32 3.78; Al -2.86 -3.40 5.62; Al 2.86 -3.40 5.62; Al 2.86 -0.65 -6.56; Al -2.86 -0.65 -6.56; Al 2.86 -0.65 6.57; Al -2.86 -0.65 6.57; Ni 4.30 1.18 -5.71; Ni 4.30 1.18 5.72; Ni 1.42 3.88 -6.55; Ni -1.42 3.88 -6.55; Ni -1.42 3.87 6.56; Ni 1.42 3.87 6.56; Al 0.00 2.09 -7.49; Al 0.00 2.09 7.50; Ni 1.43 -2.48 -7.40; Ni -1.43 -2.48 -7.40; Ni 1.43 -2.48 7.41; Ni -1.43 -2.48 7.41; Al 2.86 2.09 -7.50; Al -2.86 2.09 -7.50; Al 2.86 2.09 7.51; Al -2.86 2.09 7.51; Ni 1.43 0.27 -8.36; Ni -1.43 0.27 -8.36; Ni 1.43 0.27 8.37; Ni -1.43 0.27 8.37; Ni 4.29 3.88 -6.56; Ni 4.30 3.87 6.57; Ni 4.29 -2.48 -7.41; Ni 4.30 -2.48 7.42; Al 0.00 -1.55 -9.22; Al 0.00 -1.55 9.23; Al 0.00 -4.28 -8.34; Al 0.00 -4.28 8.35; Ni 4.29 0.27 -8.36; Ni 4.29 0.27 8.37; Al 2.86 -1.55 -9.23; Al -2.86 -1.55 -9.22; Al 2.86 -1.55 9.23; Al -2.86 -1.55 9.23; Al 2.86 -4.28 -8.34; Al -2.86 -4.28 -8.34; Al 2.86 -4.28 8.35; Al -2.86 -4.28 8.35; Ni 1.43 3.00 -9.34; Ni -1.43 3.00 -9.34; Ni 1.43 3.00 9.35; Ni -1.43 3.00 9.35; Al 0.00 1.17 -10.16; Al 0.00 1.17 10.17; Al 2.86 1.17 -10.16; Al -2.87 1.17 -10.16; Al 2.86 1.17 10.17; Al -2.87 1.17 10.17; Ni 4.29 3.00 -9.34; Ni 4.29 3.00 9.35; Ni 1.43 -3.40 -10.10; Ni -1.43 -3.40 -10.10; Ni 1.43 -3.40 10.11; Ni -1.43 -3.40 10.11; Ni 1.43 -0.60 -11.06; Ni -1.43 -0.60 -11.06; Ni 1.43 -0.60 11.07; Ni -1.43 -0.60 11.07; Ni 4.29 -3.40 -10.11; Ni 4.29 -3.40 10.11; Al 0.00 3.89 -11.21; Al 0.00 3.89 11.22; Ni 4.29 -0.60 -11.06; Ni 4.29 -0.60 11.07; Al 0.00 -2.46 -11.79; Al 0.00 -2.46 11.80; Ni 1.43 2.03 -11.89; Ni -1.43 2.03 -11.89; Ni 1.43 2.03 11.90; Ni -1.43 2.03 11.90; Al 2.86 3.89 -11.21; Al -2.87 3.89 -11.21; Al 2.86 3.89 11.22; Al -2.87 3.89 11.22; Al 2.86 -2.46 -11.79; Al -2.87 -2.46 -11.79; Al 2.86 -2.46 11.80; Al -2.87 -2.46 11.80; Ni 4.29 2.03 -11.89; Ni 4.29 2.03 11.90; Al 0.00 0.23 -13.07; Al 2.86 0.23 -13.07; Al -2.87 0.23 -13.07; Ni 1.43 -4.16 -13.07; Ni -1.43 -4.16 -13.07; Ni 4.29 -4.16 -13.07"}, "run_times": ["relaxations with the learned potential PET-MAD, which propose the guest's sites, 3 runs (128 to 168 atoms): 148 to 496 s each on 16 vCPUs (AMD EPYC, Intel Xeon).", "r²SCAN relaxation, 6 runs (128 to 129 atoms): 193 to 303 s each on 8 vCPUs (AMD EPYC).", "r²SCAN single point, with a search for lower electronic states, in the DFT code, 5 runs (128 to 169 atoms): 37 to 122 s each on one H100.", "r²SCAN single point, with a search for lower electronic states, in the DFT code, 8 runs (129 to 169 atoms): 38 to 110 s each on one H200.", "PBEsol stresses of the perfect crystal, for its lattice, in the DFT code (2 atoms): 5 s on 16 vCPUs (AMD EPYC).", "PBEsol single point, with a search for lower electronic states, in the DFT code, 6 runs (128 to 169 atoms): 22 to 44 s each on one H200.", "RPBE stresses of the perfect crystal, for its lattice, in the DFT code (2 atoms): 7 s on 16 vCPUs (AMD EPYC).", "RPBE single point, with a search for lower electronic states, in the DFT code, 5 runs (128 to 169 atoms): 22 to 55 s each on one H100.", "r²SCAN relaxation, 9 runs (168 to 169 atoms): 11 to 40 s each on one H200.", "r²SCAN relaxation, 9 runs (168 to 169 atoms): 13 to 34 s each on one H100.", "PBEsol single point, with a search for lower electronic states, in the DFT code (169 atoms): 39 s on one H100.", "RPBE single point, with a search for lower electronic states, in the DFT code, 2 runs (169 atoms): 24 to 55 s each on one H200."]}